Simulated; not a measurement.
{"title": "SnCl₄(g) + H* → SnCl₃* + HCl(g), at a surface Si atom that is rebonded to a step on H-covered Si(001)-2×1 with rebonded SB steps", "sort": "exchange with a surface group", "process": "epitaxy on Si from the vapour, or its doping, pretreatment or contamination", "equation": "SnCl₄(g) + H* → SnCl₃* + HCl(g)", "surface": "H-covered Si(001)-2×1 with rebonded SB steps: a strip of the top layer, three dimers long, that repeats every eight surface spacings. The steps cross its dimer rows, and the lower terrace's first atoms are bonded to their edges. Each dangling bond bears H. The site is a surface Si atom that is rebonded to a step. In the equation, * marks a group on the surface.", "molecules": ["tin tetrachloride"], "series": [{"series": "exchange with a surface group, as the face changes (reaction: SnCl₄(g) + H* → SnCl₃* + HCl(g); crystal: Si; cover of the other sites: H)", "what_changes": "the face", "here": "(001)-2×1 with rebonded SB steps, at a surface Si atom that is rebonded to a step"}, {"series": "exchange with a surface group, as the reaction changes (crystal: Si; face: (001)-2×1 with rebonded SB steps; cover of the other sites: H; at a surface Si atom that is rebonded to a step)", "what_changes": "the reaction", "here": "SnCl₄(g) + H* → SnCl₃* + HCl(g)"}], "method": {"slab": "The slab has 7 atomic layers, and was built at the bulk's r²SCAN+rVV10 lattice constants. Its lowest two layers are held, as is the underside's ending of H. The top's reconstruction and cover were chosen, and weren't tested against others. For this record DFT relaxed all but the 128 held atoms of the slab's 296 (Si₂₀₄H₉₂), in a periodic cell of 15.37 by 30.75 Å at 90° (4.73 nm²) that is 27.5 Å high.", "dft": "Plane-wave PAW DFT in our DFT code, with a cutoff of 510 eV (around which the plane waves fade out), the single k-point (0.25, 0.25), Gaussian smearing of 0.02 eV and a dipole correction. Each gas is one molecule in a box, at the same cutoff. Structures were converged on r²SCAN+rVV10's own forces, to 0.03 eV/Å unless a doubt says otherwise, by our optimiser, in which a learned potential only chooses the next point. Each energy is then a single point with a search for lower electronic states, magnetic ones included. The values in HSE06-D3(BJ), rev-vdW-DF2, RPBE and ωB97M-V are such single points on r²SCAN+rVV10's structures, and not those methods' own minima or saddles. RPBE has no dispersion term, so can put a state that dispersion binds, as it does a large adsorbed molecule, far too high.", "search": "Paths were searched with the potential PET-MAD (PET-MAD-S 1.6, learned from r²SCAN without spin), with D3(BJ) added. From 1 choice of reacting atoms it relaxed 336 poses with the bonds half made, tried to climb from 49 of them to saddles, and drove the bonds from 30 other starts, and found 29 paths, repeats included. 3 of the lowest paths were then tried in DFT. A path, or another reaction altogether, may exist.", "zero_point_terms": "They are harmonic, from the vibrations of 10 atoms at and around the reacting bonds, with all the others held. Each is for r²SCAN+rVV10's own states, and needn't suit a method whose value is between others.", "warnings": "The optimiser's points go through the program's interface for dynamics, which can warn of a trajectory's energy whenever the search jumps to an unrelated structure. A real change of electronic state at a given structure shows against its single point, and is then listed as a doubt."}, "known_errors": ["This sort of step hasn't been checked against measurements. Where 17 of our saddles' energies from the gas were set against experiments, mostly for small molecules on silicon and metals, r²SCAN+rVV10 was off by 0.38 eV on average (70% of their mean size), and too low in 16. On the same structures the error was 0.30 eV (55%) in rev-vdW-DF2, 0.28 eV (51%) in RPBE.", "In 94 random steps of this kind, a second search with two to four times the tries found a path more than 0.1 eV lower, or one with no barrier, in 6, where barriers averaged 1.0 eV. Six slower ones hadn't ended, and neither search can find a mechanism that wasn't among its routes.", "On our structures, mostly of non-metals, VASP's single points repeated 133 of r²SCAN+rVV10's barriers to 0.008 eV on average (1% of their mean size), and 159 reaction energies to 0.012 eV (1%). A finer k-mesh moved such values by under 0.01 eV on average (under 1%), and by 0.17 eV at most.", "Energies are electronic ones, extrapolated to no smearing, with no zero-point, thermal or entropy terms and no spin–orbit coupling. They hold for this slab and coverage, and the slab's size wasn't varied for this case."], "reacting_bonds": {"where_the_product's_search_began": "the two bonds swap partners", "bonds_to_form": ["Sn297–Si23", "Cl298–H295"], "bonds_to_break": ["Sn297–Cl298", "Si23–H295"]}, "outcome": "No path for this step was found, so the barrier is unknown. One search ended thus: “It reacted in another way first.” The product is the lowest that a separate search with the potential found, relaxed by DFT.", "values": [{"quantity": "barrier", "definition": "No path was found.", "eV": null}, {"quantity": "adsorption energy", "definition": "The energy of the adsorbed complex less that of the reactants apart. It's negative where the gas binds, before it reacts. Only places near the reacting sites were searched.", "eV": {"r²SCAN+rVV10": -0.47, "HSE06-D3(BJ)": -0.61, "rev-vdW-DF2": -0.45, "RPBE": 0.31}, "agreement": "The slab's 3 methods with dispersion agree on the sign, and span 0.16 eV, or 34% of r²SCAN+rVV10's value. RPBE, without dispersion, has the opposite sign to r²SCAN+rVV10.", "zero_point_term_to_add_eV": {"r²SCAN+rVV10": 0.01}}, {"quantity": "reaction energy", "definition": "The energy of the products apart less that of the reactants apart. It's negative where the step releases energy.", "eV": {"r²SCAN+rVV10": -0.34, "HSE06-D3(BJ)": -0.65, "rev-vdW-DF2": -0.46, "RPBE": 0.16, "ωB97M-V": -0.43}, "agreement": "The slab's 4 methods with dispersion agree on the sign, and span 0.31 eV, or 91% of r²SCAN+rVV10's value. RPBE, without dispersion, has the opposite sign to r²SCAN+rVV10.", "zero_point_term_to_add_eV": {"r²SCAN+rVV10": -0.04}}], "states": {"about": "All of these are r²SCAN+rVV10's, unless a key names another method. An atom's number is its place in the cell, and a bonded neighbour is any atom within about 1.3 times the sum of the covalent radii, which at a saddle can be a mere contact. Energies count from the surface before the step, with any arriving gas far away. Stiff vibrations are the harmonic ones above 1300 cm⁻¹, of the atoms around the reacting bonds alone. Bader's charges are left out where their basins were doubtful, and on a slab with covalent bonds between like atoms, where their signs can mislead. Löwdin's are on another scale, and are too positive by the electrons that their orbitals miss, as their mean shows. A slab's gap and edges are those of the whole thin slab at its k-points, surface states and underside included, so they aren't the material's own. Those points omit Γ, so they can overstate even the slab's gap, and serve only to compare states. Where a molecule has no bound empty level, its LUMO is a state of its box. The dipole is the whole cell's, and is positive where its positive end is on top.", "in_order": [{"state": "the surface before the step", "is": "a minimum", "lengths_Å": {"Si23–H295": 1.49}, "stiff_vibrations_per_cm": [2156], "bonded_neighbours_Å": {"Si23": "H295 1.49, Si55 2.38, Si54 2.40, Si27 2.50", "H295": "Si23 1.49"}, "loewdin_charges_e": {"Si23": 0.17, "H295": -0.04, "mean of all atoms": 0.04}, "gap_eV": {"r²SCAN+rVV10": 1.42, "HSE06-D3(BJ)": 1.85}, "band_edges_from_the_vacuum_eV": {"r²SCAN+rVV10": {"highest_filled": -5.29, "lowest_empty": -3.87}, "HSE06-D3(BJ)": {"highest_filled": -5.52, "lowest_empty": -3.67}}, "dipole_e_Å": 0.47}, {"state": "the arriving gas", "is": "a molecule of SnCl₄", "lengths_Å": {"Sn297–Cl298": 2.29}, "bonded_neighbours_Å": {"Sn297": "Cl298 2.29, Cl301 2.30, Cl299 2.30, Cl300 2.30", "Cl298": "Sn297 2.29"}, "loewdin_charges_e": {"Sn297": 1.33, "Cl298": -0.27, "mean of all atoms": 0.05}, "homo_lumo_gap_eV": {"r²SCAN+rVV10": 4.75, "HSE06-D3(BJ)": 5.72}}, {"state": "the adsorbed complex", "is": "a minimum off the path, the lowest that was found with the gas whole, which may lie at another site", "energy_eV": -0.47, "lengths_Å": {"Sn297–Cl298": 2.3, "Sn297–H295": 3.09, "Cl299–Si26": 3.7}, "stiff_vibrations_per_cm": [2140], "bonded_neighbours_Å": {"Si26": "Si57 2.35, Si58 2.36, Si2 2.44, Si22 2.51", "H295": "Si23 1.50", "Sn297": "Cl298 2.30, Cl300 2.30, Cl299 2.31, Cl301 2.31", "Cl298": "Sn297 2.30", "Cl299": "Sn297 2.31"}, "loewdin_charges_e": {"Si26": 0.0, "H295": -0.08, "Sn297": 1.31, "Cl298": -0.26, "Cl299": -0.26, "mean of all atoms": 0.04}, "gap_eV": {"r²SCAN+rVV10": 1.19, "HSE06-D3(BJ)": 1.71}, "dipole_e_Å": 0.45}, {"state": "the surface after the step", "is": "a minimum", "lengths_Å": {"Sn297–Si23": 2.58}, "bonded_neighbours_Å": {"Si23": "Si55 2.38, Si54 2.39, Si27 2.51, Sn297 2.58", "Sn297": "Cl299 2.34, Cl300 2.35, Cl301 2.36, Si23 2.58"}, "loewdin_charges_e": {"Si23": -0.02, "Sn297": 1.01, "mean of all atoms": 0.04}, "gap_eV": {"r²SCAN+rVV10": 1.41, "HSE06-D3(BJ)": 1.84}, "band_edges_from_the_vacuum_eV": {"r²SCAN+rVV10": {"highest_filled": -5.5, "lowest_empty": -4.09}, "HSE06-D3(BJ)": {"highest_filled": -5.74, "lowest_empty": -3.9}}, "dipole_e_Å": -0.08}, {"state": "the leaving gas", "is": "a molecule of HCl", "lengths_Å": {"Cl298–H295": 1.28}, "stiff_vibrations_per_cm": [2972], "bonded_neighbours_Å": {"H295": "Cl298 1.28", "Cl298": "H295 1.28"}, "loewdin_charges_e": {"H295": 0.28, "Cl298": -0.19, "mean of all atoms": 0.05}, "homo_lumo_gap_eV": {"r²SCAN+rVV10": 7.77, "HSE06-D3(BJ)": 8.29}}]}, "structures": {"about": "Positions in Å of the reacting groups and the atoms that hold them, with the vacuum along +z. The slab is periodic in its plane, so two bonded atoms may be printed a cell apart. The minima and saddles are r²SCAN+rVV10's.", "the surface before the step": "Si23 7.71 10.63 13.74; Si27 7.75 13.13 13.57; Si54 5.77 9.88 12.56; Si55 9.61 9.85 12.53; H295 7.73 10.14 15.15", "the surface after the step": "Si23 7.71 10.67 13.61; Si27 7.75 13.17 13.56; Si54 5.73 9.87 12.54; Si55 9.64 9.84 12.50; Sn297 7.79 9.40 15.86; Cl299 8.02 10.57 17.87; Cl300 5.91 8.01 16.14; Cl301 9.56 7.85 15.86"}, "run_times": ["relaxations with the learned potential PET-MAD and D3(BJ) (296 atoms): 41 s on 8 vCPUs (AMD EPYC).", "search for the step's paths with the learned potential PET-MAD and D3(BJ), 2 runs (301 atoms): 8,491 to 12,687 s each on 16 vCPUs (AMD EPYC).", "r²SCAN+rVV10 relaxation in our DFT code, with the learned potential PET-MAD choosing the steps, 8 runs (296 to 301 atoms): 148 to 629 s each on 16 vCPUs (AMD EPYC, Intel Xeon).", "a run of our DFT code that needed more memory, 12 runs (296 to 301 atoms): 124 to 353 s each on 16 vCPUs (AMD EPYC, Intel Xeon).", "r²SCAN+rVV10 single point in our DFT code, with a search for lower electronic states, 8 runs (296 to 301 atoms): 185 to 427 s each on 32 vCPUs (AMD EPYC, Intel Xeon).", "r²SCAN+rVV10 relaxation of a molecule in our DFT code, with the learned potential PET-MAD choosing the steps, 2 runs (2 to 5 atoms): 12 to 27 s each on 8 vCPUs (AMD EPYC).", "r²SCAN+rVV10 single point of a molecule in our DFT code, with a search for lower electronic states, 2 runs (2 to 5 atoms): 16 to 24 s each on 8 vCPUs (AMD EPYC, Intel Xeon).", "r²SCAN+rVV10 search for saddles and their ends in our DFT code, with the learned potential PET-MAD choosing the steps, 2 runs (301 atoms): 6,574 to 50,811 s each on 16 vCPUs (AMD EPYC, Intel Xeon).", "search for the lowest product with the learned potential PET-MAD and D3(BJ) (301 atoms): 581 s on 16 vCPUs (AMD EPYC).", "rev-vdW-DF2 single point of a molecule in our DFT code, with a search for lower electronic states, 2 runs (2 to 5 atoms): 13 to 15 s each on 8 vCPUs (AMD EPYC).", "RPBE single point of a molecule in our DFT code, with a search for lower electronic states, 2 runs (2 to 5 atoms): 8 to 12 s each on 8 vCPUs (AMD EPYC, Intel Xeon).", "HSE06-D3(BJ) single point of a molecule in our DFT code, with a search for lower electronic states, 2 runs (2 to 5 atoms): 20 to 21 s each on 8 vCPUs (AMD EPYC, Intel Xeon).", "ωB97M-V single point of a molecule in our DFT code, with a search for lower electronic states, 2 runs (2 to 5 atoms): 31 to 60 s each on 8 vCPUs (AMD EPYC).", "rev-vdW-DF2 single point in our DFT code, with a search for lower electronic states, 4 runs (296 to 301 atoms): 134 to 270 s each on 32 vCPUs (AMD EPYC, Intel Xeon).", "RPBE single point in our DFT code, with a search for lower electronic states, 4 runs (296 to 301 atoms): 172 to 506 s each on 16 vCPUs (AMD EPYC, Intel Xeon).", "HSE06-D3(BJ) single point in our DFT code, with a search for lower electronic states, 3 runs (296 to 301 atoms): 45 to 60 s each on one H200.", "ωB97M-V single point in our DFT code, with a search for lower electronic states, 2 runs (296 to 299 atoms): 259 to 269 s each on one H200.", "r²SCAN+rVV10 force constants by finite differences in our DFT code, 4 runs (296 to 301 atoms): 1,034 to 5,297 s each on 16 vCPUs (AMD EPYC, Intel Xeon).", "r²SCAN+rVV10 force constants by finite differences in our DFT code, 2 runs (2 to 5 atoms): 28 to 138 s each on 8 vCPUs (AMD EPYC).", "HSE06-D3(BJ) single point in our DFT code, with a search for lower electronic states (301 atoms): 55 s on one H100."]}